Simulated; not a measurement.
{"formula": "AgBiO(SeO4)", "space_group": "C2/c", "property": "relaxed structure and formation energy", "method": {"name": "r²SCAN", "program": "dft", "known_error": "On oxides and halides in our tests, it missed measured formation enthalpies by 0.07 eV per atom and volumes by 1% on average. Its competing phases and elements may have used any of our builds. Put on one zero, their energies agreed within 0.13 meV per atom in nine of ten, but about one magnetic run in fifty ended in another state."}, "notes": ["The values with spin–orbit coupling rest on a further run, with no atom moved. All the others leave it out. In our tests on four compounds of Pb, formation energies lay 0.12 eV per atom below measured enthalpies on average without the coupling, and 0.03 below with it.", "The hull is built from a list of measured and predicted phases of these elements, in the same method. Most of those were relaxed by a learned potential and then loosely by DFT, which in a few left the potential's cell as it was.", "In our tests the cohesive energies of 22 transition metals missed by 0.4 eV per atom on average, and a compound carries its elements' errors in proportion.", "Without spin–orbit coupling, which lowers free atoms of Tl, Pb, Bi and Po, the cohesive energy is too high.", "A label such as O1 counts that element's sites, in the structure's order.", "The formation energy is relative to fcc Ag, rhombohedral Bi, trigonal Se and O₂ molecules.", "Our list of phases has no other structure of this formula, so none was compared.", "r²SCAN puts Cu's and Ag's filled d levels too high, so such a compound's gap is typically 0.8 to 1.5 eV too narrow, and can close.", "With spin–orbit coupling a gap in r²SCAN is usually too narrow, so it needn't be nearer the real one than the gap without."], "structure": {"cell": {"a": 7.88, "b": 9.309, "c": 8.141, "beta": 116.94}, "sites": [["Ag", "4e", 0, 0.323, 0.25], ["Bi", "4a", 0, 0, 0], ["Se", "4e", 0, 0.6623, 0.25], ["O", "4e", 0, 0.0947, 0.25], ["O", "8f", 0.0931, 0.2374, 0.6445], ["O", "8f", 0.1621, 0.4478, 0.9007]], "relaxed_in": "r²SCAN", "before_relaxation": {"source": "a calculated one from the Alexandria database", "space_group": "C2/c", "cell": {"a": 8.192, "b": 9.393, "c": 8.313, "beta": 117.83}, "sites": [["Ag", "4e", 0, 0.3189, 0.25], ["Bi", "4a", 0, 0, 0], ["Se", "4e", 0, 0.6582, 0.25], ["O", "4e", 0, 0.0909, 0.25], ["O", "8f", 0.0745, 0.2416, 0.6298], ["O", "8f", 0.1677, 0.4547, 0.8908]]}}, "values": {"formation_energy_eV_per_atom": -0.728, "energy_above_hull_meV_per_atom": 126, "cohesive_energy_eV_per_atom": 3.46, "band_gap_eV": 1.04, "gap_is_direct": false, "least_direct_gap_eV": 1.14, "density_g_per_cm3": 5.94, "volume_Å3_per_atom": 16.64, "magnetic_order": "none", "formation_energy_with_spin_orbit_eV_per_atom": -0.664, "band_gap_with_spin_orbit_eV": 0.82, "least_direct_gap_with_spin_orbit_eV": 0.92, "dimensions_of_bonding": 3, "is_polar": false, "nearest_neighbours_Å": {"Se–O": 1.65, "Ag–O": 2.13, "Bi–O": 2.22}, "neighbours": {"Ag": "7 O (1 at 2.13, 2 at 2.50 and 4 at 2.97 to 3.06 Å)", "Bi": "6 O (2 at 2.22, 2 at 2.45 and 2 at 2.46 Å)", "Se": "4 O (2 at 1.65 and 2 at 1.66 Å) [SeO₄ tetrahedron, angles 104 to 111°]", "O1": "1 Ag at 2.13 Å and 2 Bi at 2.22 Å", "O2": "1 Se at 1.65 Å, 1 Bi at 2.45 Å (Se–O–Bi 131°) and 2 Ag at 2.97 and 3.06 Å", "O3": "1 Se at 1.66 Å, 1 Bi at 2.46 Å and 1 Ag at 2.50 Å"}, "shortest_distances_of_other_pairs_Å": {"Ag–Se": 3.16, "Ag–Bi": 3.63}, "lowest_mixture_of_other_formulas": [{"formula": "Ag2SeO4", "space_group": "Fddd", "share_of_atoms": 0.438, "formation_energy_eV_per_atom": -0.54, "structure_is_from": "the Materials Project"}, {"formula": "Bi14O16(SeO4)5", "space_group": "C2", "share_of_atoms": 0.382, "formation_energy_eV_per_atom": -1.154, "structure_is_by_analogy": true}, {"formula": "Bi2O(SeO4)2", "space_group": "P-1", "share_of_atoms": 0.181, "formation_energy_eV_per_atom": -0.986, "structure_is_by_analogy": true}], "energy_above_that_mixture_meV_per_atom": 126}, "notes_on_the_results": {"notes": ["DFT reaches this structure both by itself and after a learned potential has taken the relaxation's first steps. No distortion of lower symmetry was looked for, except any that an order of spins or orbitals brings, so the crystal may be unstable against one.", "Through its 7 O, Ag shares edges with 2 Ag, 4 Bi and 1 Se, and corners with 4 Se. Through its 6 O, Bi shares edges with 4 Ag, and corners with 2 Bi (Bi–O–Bi 133°) and 4 Se. Through its 4 O, Se shares an edge with 1 Ag, and corners with 4 Ag and 4 Bi.", "No lower state came from starting with parallel or opposed spins.", "The band gap is indirect, from the zone-boundary point k = (0, 1, 0) to Γ. The least direct gap lies at Γ. Here k is in the reciprocal axes of the conventional cell."]}, "run_times": {"relaxation_and_ground_state": ["The learned potential PET-MAD, first guess at the structure, which DFT may not use (16 atoms): 10 s on 4 vCPUs (AMD EPYC).", "r²SCAN single point, 5 runs (16 atoms): from 8 s (30 k-points, light settings) to 17 s (30 k-points, spin-polarised, light settings) on 4 vCPUs (AMD EPYC), summing to 64 s.", "r²SCAN single point (16 atoms, 144 k-points): 8 s on 16 vCPUs (AMD EPYC).", "r²SCAN relaxation, 2 runs (16 atoms, 7 steps): 12 s (36 k-points) and 15 s (100 k-points) on 16 vCPUs (AMD EPYC).", "r²SCAN single point with band energies (16 atoms, 36 k-points, bands at 75 k-points): 11 s on 16 vCPUs (AMD EPYC).", "r²SCAN single point with band energies (16 atoms, 36 k-points, bands at 25 k-points): 15 s on 4 vCPUs (AMD EPYC).", "r²SCAN+SOC single point with band energies, 2 runs (16 atoms, 30 k-points): 16 s (bands at 12 k-points) and 26 s (with a search for the band edges over many further k-points) on 16 vCPUs (AMD EPYC).", "Together these used 29 vCPU-minutes."]}}